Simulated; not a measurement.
{"formula": "KReOBr4", "space_group": "C2/m", "property": "magnetic ordering temperature, exchange couplings and magnons", "method": {"name": "r²SCAN linear response, with a classical Monte Carlo", "program": "The DFT code and UppASD 6.0.2"}, "notes": ["These values belong to the calculated collinear order, which may well not be the real one, and another order would have others.", "The spins are turned slightly, with all the electrons free to relax, and the energy is mapped on E = −Σ J e·e over pairs of unit vectors, so a positive J favours parallel spins.", "The model leaves out anisotropy, which can hold a collinear order against a small gain.", "The Curie–Weiss temperature is much rougher than an ordering temperature, and can have the wrong sign where couplings compete.", "A coupling's neighbours are the number of such pairs that an atom of its first site has, on average.", "An element's sites are numbered as they come in the structure.", "The values leave out spin–orbit coupling.", "The remaining notes are on the crystal's structure and ground state.", "Without a U, r²SCAN+rVV10 can turn an insulating oxide or halide with moments into a metal.", "The magnetic orders were compared without spin–orbit coupling, which is strong on Re, and can change which is lowest.", "r²SCAN+rVV10 can give a metal moments that are too large, or that the real one lacks, and can choose the wrong order."], "caution": "Some of these results are doubtful; see the notes after them.", "structure": {"cell": {"a": 13.196, "b": 3.758, "c": 7.596, "beta": 107.45}, "sites": [["K", "2a", 0, 0, 0], ["Re", "2d", 0, 0.5, 0.5], ["O", "2c", 0, 0, 0.5], ["Br", "4i", 0.3555, 0, 0.1954], ["Br", "4i", 0.3609, 0, 0.6629]], "relaxed_in": "r²SCAN+rVV10", "starting_structure": "a calculated one, made by putting other elements into a structure from the Materials Project or the Crystallography Open Database and relaxing it with the learned potential PET-OMat"}, "values": {"neel_temperature_K": null, "mean_field_temperature_K": null, "curie_weiss_temperature_K": 165, "model_keeps_the_order": false, "magnon_bandwidth_meV": null, "mean_spins_with_what_they_induce_μB": {"Re": 1.97}, "chief_couplings": [{"pair": "Re–Re", "distance_Å": 3.76, "neighbours": 2, "spins": "parallel", "J_meV": 46.6}, {"pair": "Re–Re", "distance_Å": 7.52, "neighbours": 2, "spins": "parallel", "J_meV": -29.5}, {"pair": "Re–Re", "distance_Å": 7.6, "neighbours": 2, "spins": "opposed", "J_meV": -1.8}, {"pair": "Re–Re", "distance_Å": 8.68, "neighbours": 4, "spins": "opposed", "J_meV": -0.6}, {"pair": "Re–Re", "distance_Å": 11.27, "neighbours": 2, "spins": "parallel", "J_meV": 7.3}]}, "ground_state": {"method": "r²SCAN+rVV10", "program": "dft", "energy_above_hull_meV_per_atom": 18, "magnetic_order": "antiferromagnetic"}, "notes_on_the_results": {"notes": ["An oxide or a halide without a gap is often a false metal, whose couplings can be far from the real crystal's.", "In this calculation it is a metal. The moments on Br1 (0.11 μB) and Br2 (0.12 μB) count as induced, and not as spins. Induced moments are by Hirshfeld's partitioning.", "All of one atom's couplings add up to: Re +58.5 meV. In such a sum each counts as positive where it favours this order. The model fades them out between 12 and 24 Å, and each sum is of the faded ones, though the chief couplings are given whole. In the model, parallel spins lie 7.9 meV per spin above this order, with the structure held.", "Cooled in UppASD, the model ends in a spiral or canted state, 6.2 meV per spin below this order. That gain is 17.5% of the cooled state's energy. In that state the Re–Re pairs at 3.76 Å that are parallel in this order have a mean cosine of +0.17, and the Re–Re pairs at 7.52 Å that are parallel in this order have a mean cosine of −0.94.", "In a classical Monte Carlo (UppASD) the cooled state orders at 67 K, against 274 K in mean field. Since that state isn't the collinear order that was calculated, neither of its temperatures is given as a value. Couplings from small turns may not hold so far from the calculated order, so they suggest only that turning some spins would lower it. Its couplings of over a twentieth of the strongest join the spins only into chains. The Monte Carlo's figure then rests on what little holds the order together, and on the shape of the sample that was simulated, so it isn't given as a value. Whether and where the real crystal orders would also depend on quantum fluctuations and on the anisotropy, which is left out.", "The response is on a k-mesh of 300 points, with a smearing of 0.1 eV.", "A metal's distant couplings converge slowly. In our test on 142 metals of up to 16 atoms, by the force theorem, a k-mesh 1.5 times as fine, with the couplings faded out by 36 Å, changed the mean-field temperature by a median 1%. It changed those stiffnesses and magnon speeds that we would give as values by a median 3%, and one in ten by over 14%, and it reversed the order's stability against small turns in 9 of the metals."]}, "run_times": {"this_property": ["r²SCAN single point (14 atoms, 48 k-points, spin-polarised, light settings): 23 s on 4 vCPUs (Intel Xeon).", "r²SCAN single point with exchange couplings (14 atoms, 300 k-points, spin-polarised): 3.8 min on 16 vCPUs (Intel Xeon).", "UppASD, classical Heisenberg Monte Carlo temperature scan with the model's ground state (2 spins and 334 couplings per cell, supercells of some thousands of spins): 3.3 min on 2 vCPUs (Intel Xeon).", "Together these used 68 vCPU-minutes."]}}